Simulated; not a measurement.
{"formula": "PtSeS", "space_group": "R-3m", "property": "effective masses", "method": {"name": "r²SCAN+rVV10 without spin–orbit coupling or phonons, as the bare bands' conductivity masses, averaged over each edge's carriers at 300 K", "program": "The DFT code and BoltzTraP2 26.3.1"}, "notes": ["A carrier's mass is the harmonic mean over directions.", "The distance to the next band is the least at one k-point, among the states within 0.1 eV of the edge.", "Spin–orbit coupling on its heavy atoms can change the masses markedly.", "Coordinates of k are in the reciprocal axes of the conventional cell."], "caution": "Some of these results are doubtful; see the notes after them.", "values": {"electron_mass_mₑ": 0.48, "electron_masses_by_direction_mₑ": {"in the ab plane": 0.46, "along c": 0.51}, "electron_density_of_states_mass_mₑ": 1.7, "effective_density_of_conduction_states_at_300_K_per_cm3": 5.7e+19, "conduction_bottom_at": "near k = (0.3, 0.3, 0)", "distance_to_the_next_conduction_band_eV": 0.59, "hole_mass_mₑ": 0.98, "hole_masses_by_direction_mₑ": {"in the ab plane": 0.84, "along c": 1.5}, "hole_density_of_states_mass_mₑ": 3.9, "effective_density_of_valence_states_at_300_K_per_cm3": 2e+20, "valence_top_at": "near k = (0.05, 0.05, 0)", "distance_to_the_next_valence_band_eV": 0.62}, "structure": {"cell": {"a": 3.624, "c": 32.234}, "sites": [["Pt", "6c", 0, 0, 0.0759], ["Se", "6c", 0, 0, 0.2156], ["S", "6c", 0, 0, 0.372]], "relaxed_in": "r²SCAN+rVV10", "starting_structure": "a calculated one from the Open Quantum Materials Database"}, "ground_state": {"method": "r²SCAN+rVV10", "program": "dft", "energy_above_hull_meV_per_atom": 18, "magnetic_order": "none"}, "notes_on_the_results": {"notes": ["The gap of these bands, 0.32 eV, is well under HSE06's with spin–orbit coupling, 0.78, so their edges may be other states than the real ones, or have other shapes.", "The remaining notes are on the crystal's structure and ground state.", "Another structure of this formula, one from the Materials Project in space group P3m1, lies 7 meV per atom below the crystal.", "In r²SCAN+rVV10, a gap as narrow as this crystal's is often half the real one, or less."], "on_the_method": {"known_error": "These bands' gap is far from HSE06's, which our tests don't cover, and a light band's mass can then be off by a factor of two or more."}}, "run_times": {"this_property": ["r²SCAN+rVV10 single point with band energies, 2 runs (6 atoms, 196 k-points): 4 s (bands at 2 k-points) and 6 s (bands at 49 k-points) on 4 vCPUs (Intel Xeon).", "r²SCAN+rVV10 single point with band energies, 5 runs (6 atoms, 196 k-points): from 6 s (bands at 266 k-points) to 22 s (bands at 320 k-points) on 16 vCPUs (Intel Xeon), summing to 63 s.", "BoltzTraP2, band interpolation and Boltzmann transport (6 atoms, 2 bands, 806 irreducible k-points): 36 s on 4 vCPUs (AMD EPYC).", "Together these used 20 vCPU-minutes."]}}